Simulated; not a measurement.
{"formula": "Rb2Se2", "space_group": "P-62m", "property": "point defect", "of": {"defect": "interstitial H"}, "method": {"name": "HSE06 supercell at one k-point, with the atoms held where r²SCAN+rVV10 left them after a search in PBEsol, and corrected for its size", "program": "VASP 6.6.1, with our DFT code for the band gap and the permittivities, and pydefect 0.10.1 for the correction", "known_error": "Hydrogen's levels were 0.09 eV from measured ones on average in eight semiconductors; it binds localised holes less deeply than our study in r²SCAN, by up to 2 eV in the widest gaps."}, "notes": ["Charges from +1 to −3 were calculated, in a supercell of 48 atoms whose images lie 11.1 Å apart. There, at one mean-value k-point, away from Γ, VASP relaxed 21 defect structures with PBEsol, and then, with r²SCAN+rVV10, the best at each charge that the defect held. A relaxation stops, often at its first step in the second functional, once it is predicted to gain under 4 meV more in the first or 8 meV in the second, and that gain is counted. One that runs out of steps may have up to 50 meV left. The size correction (after Kumagai and Oba) uses a static permittivity of 4.7 to 6.8 by axis.", "VASP then ran HSE06 on six of the defect's structures and on the perfect cell, with the atoms held. Those are the states that were stable in r²SCAN or might become so, and the hybrid hasn't tested any other charge. The valence-band top is the perfect cell's highest level, moved by r²SCAN's step from its k-point to the true top, and the gap of 1.9 eV is HSE06's by our DFT code.", "Only its likeliest places were calculated, so a lower one may have been missed. Only the nearest neighbours are listed, so longer bonds may be left out.", "The remaining notes are on the crystal's structure and ground state.", "A real form can lie above another if it is made at high pressure or temperature. DFT can also misrank two forms, as r²SCAN puts rutile above anatase, and hcp Co above bcc.", "The gap in r²SCAN+rVV10 is typically 20 to 30% too narrow, by our tests."], "caution": "Some of these results are doubtful; see the notes after them.", "values": {"host_band_gap_eV": 1.87, "stable_charges": null, "transition_levels": [{"charges": "+1/-1", "above_valence_band_eV": null, "below_conduction_band_eV": null}]}, "structure": {"cell": {"a": 9.272, "c": 6.145}, "sites": [["Rb", "3f", 0.3134, 0, 0], ["Rb", "3g", 0.6479, 0, 0.5], ["Se", "2e", 0, 0, 0.3045], ["Se", "4h", "1/3", "2/3", 0.1969]], "relaxed_in": "r²SCAN+rVV10", "starting_structure": "a calculated one from the Materials Project"}, "ground_state": {"method": "r²SCAN+rVV10", "program": "our DFT code", "energy_above_hull_meV_per_atom": 14, "magnetic_order": "none"}, "notes_on_the_results": {"notes": ["The study in r²SCAN has these doubts. A charge more negative than −1 would be unusual for this defect, and isn't counted. Its last electrons may be trapped on the host's atoms beside it. By this method a hole also traps itself in the perfect crystal, by 0.23 eV, so no more than the rest of its depth binds it to the defect. Whether a charge more negative than −1 is stable isn't known, since that turns on an energy that this method can't give. The hybrid ran only on its structures, so a level beside a charge of −3 isn't settled here either.", "As the Fermi level rises through the gap, the defect's charge seems to go from +1 to −1. (+1/−1) isn't settled: at a charge of 0, the study in r²SCAN, with self-interaction taken out, traps its hole, and the hybrid binds it less than that study does, and by under 0.6 eV if at all, on a structure from that study. Whatever that state's energy, the charges +1 and −1 cross 0.66 eV above the valence-band top and 1.21 eV below the conduction-band bottom, so the acceptor level is at least that deep. The charge of +1 may not be stable at all, since the state at a charge of 0 may lie lower.", "Counting from the valence-band top, the study from r²SCAN+rVV10's energies, in the same gap, has (0/−1) at 0.97 eV; (−1/−3) at 1.86 eV. That study's energy at a charge of 0 isn't plain r²SCAN's, whose self-interaction tends to spread a carrier. The trapped hole's energy is taken from its orbital, as calculated in the same structure without that carrier. Not all of that study's levels are settled.", "At a charge of +1, it has 1 Se at 1.50 Å. At a charge of −1, it has 1 Se at 1.50 Å, and 2 Se atoms have moved 0.6 to 0.7 Å off their sites.", "With self-interaction taken out, the study in r²SCAN traps a hole 0.97 eV from the valence-band top, at a charge of 0. Methods can differ by half an eV or more on such a carrier, even on one structure.", "In r²SCAN+rVV10 the lowest state at a charge of −1 came from the proton's own structure, and lies 0.32 eV below the best from the other starting structures. From +1 to that state the H stays bonded to Se, and one Se–Se bond lengthens from 2.43 to 3.58 Å.", "These further numbers aren't settled. A state at a charge of 0 isn't counted, since a carrier is bound less than in r²SCAN with its self-interaction taken out. If it is counted, then by HSE06's own states, at +1, 0, −1, −2 and −3, the metastable (0/−1) lies 0.54 eV above the valence-band top. The energy of so spread a hole depends on the cell. At its one k-point, the perfect crystal's highest filled level lies 0.05 eV below the valence-band top, and the hole gains up to 0.07 eV by exchange with itself.", "No starting structure put a second hole into the first one's distortion, so a state with two may lie lower than any here, which would deepen its level or add one.", "The remaining notes are on the crystal's structure and ground state.", "The crystal lies 14 meV per atom above another structure of this formula, one built by analogy with a form of RbTe, in space group Pbam."]}, "run_times": {"this_property": ["Our DFT code, r²SCAN single point, 2 runs (12 atoms): 17 s (36 k-points) and 27 s (96 k-points) on 4 vCPUs (AMD EPYC).", "Our DFT code, r²SCAN single point with band energies (12 atoms, 36 k-points, bands at 44 k-points): 20 s on 16 vCPUs (AMD EPYC).", "Our DFT code, r²SCAN single point with band energies, 2 runs (12 atoms, 36 k-points): 22 s (bands at 6 k-points) and 25 s (bands at 12 k-points) on 4 vCPUs (AMD EPYC).", "Our DFT code, HSE06 single point with band energies (12 atoms, 45 k-points, bands at 1 k-point): 81 s on 16 vCPUs (AMD EPYC).", "Our DFT code, r²SCAN single point with band energies (12 atoms, 80 k-points, bands at 4 k-points): 17 s on 4 vCPUs (AMD EPYC).", "Our DFT code, r²SCAN DFPT Γ-point phonons, permittivity and Born charges with their ground state (12 atoms, 45 k-points, further k-points of its own for the field's response): 79 s on 16 vCPUs (AMD EPYC).", "pydefect, finite-size charge corrections, 40 runs: 2 to 4 s each on 4 vCPUs, summing to 94 s.", "Its runs, timed or not, include those on the perfect crystal, and the semilocal search for the defect's structures."]}}